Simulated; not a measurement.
{"formula": "VPd14Al", "space_group": "P4/mmm", "property": "orbital make-up of the electronic states", "method": {"name": "r²SCAN, with Löwdin's projections of the states", "program": "our DFT code", "known_error": "In our tests on 61 crystals, our DFT code and VASP agreed within 0.05 eV on a centre and 1 point on a share nine times in ten, but another choice of orbitals often changes a share by 10 to 60% of itself, and typically moves a centre by 0.1 eV, or by 0.3 for an early metal's d and 0.7 for a metal's p."}, "notes": ["Our DFT code projects the states on free atoms' orbitals, made orthogonal by Löwdin's method, and our own script averages over energy, so counts and shares are approximate.", "A shell's centre is the mean energy of the middle 80% of its filled states, over all its element's atoms, and its marks are the means around their 10% and 90% points. Its count includes its share of the bonds, so a formally empty shell has one too.", "Energies are from the Fermi level, and states are counted down to −12 eV, or −17 for V 3d and Al 3p. A shell may have gaps between its marks, so its centre is a mean and needn't be a level. Weight in a distant band can pull a mark far out, and the centre too.", "Densities of states are of both spins, and are converged to about 5%, except beside narrow peaks and in dips. Those at the Fermi level are averaged over about 0.1 eV, so beside a steep edge they take in its tail.", "The rest of the states lies in shells that aren't named, such as most elements' outer s, or in no orbital, as between the atoms. Most metals' empty p shells aren't projected on, so their neighbours' counts and shares take in part of that weight.", "The remaining notes are on the crystal's structure and ground state.", "r²SCAN can give a metal moments that are too large, or that the real one lacks, and can choose the wrong order."], "structure": {"cell": {"a": 5.5, "c": 7.777}, "sites": [["V", "1a", 0, 0, 0], ["Pd", "1b", 0, 0, 0.5], ["Pd", "1d", 0.5, 0.5, 0.5], ["Pd", "2e", 0, 0.5, 0.5], ["Pd", "2f", 0, 0.5, 0], ["Pd", "8r", 0.2495, 0.2495, 0.2416], ["Al", "1c", 0.5, 0.5, 0]], "relaxed_in": "r²SCAN", "starting_structure": "a calculated one from the Alexandria database"}, "values": {"filled_shells": {"V 3d": {"electrons_per_atom": 3.6, "centre_eV": -2.1, "lower_mark_eV": -4.7, "upper_mark_eV": -0.2}, "Pd 4d": {"electrons_per_atom": 9.3, "centre_eV": -2.73, "lower_mark_eV": -4.8, "upper_mark_eV": -0.7}, "Al 3p": {"electrons_per_atom": 2.0, "centre_eV": -4.0, "lower_mark_eV": -5.7, "upper_mark_eV": -1.3}}, "states_at_the_fermi_level_per_eV_per_atom": 1.08, "mean_states_per_eV_per_atom_in_ranges_from_the_fermi_level": {"−1.5 to 0 eV": 1.49, "−0.3 to 0 eV": 1.36, "0 to 0.3 eV": 0.82, "0 to 1.5 eV": 0.49}, "shares_at_the_fermi_level_percent": {"Pd 4d": 77, "V 3d": 12, "Al 3p": 2, "the rest": 9}, "states_at_the_fermi_level_per_eV_per_atom_of_its_element": {"V 3d": 2.11, "Pd 4d": 0.95, "Al 3p": 0.27}}, "ground_state": {"method": "r²SCAN", "program": "our DFT code", "energy_above_hull_meV_per_atom": 27, "magnetic_order": "ferromagnetic"}, "notes_on_the_results": {"notes": ["Within 1.5 eV of the Fermi level the density of states, per eV and atom and averaged over about 0.1 eV, is highest (1.90) at the lower end of that range. Within 1.5 eV of the Fermi level it is lowest (0.28) at +1.05 eV."]}, "run_times": {"this_property": ["Our DFT code, r²SCAN single point with density of states (16 atoms, 245 k-points, 1,296-point k-mesh for the density of states, spin-polarised): 2.8 min on 16 vCPUs (Intel Xeon)."]}}